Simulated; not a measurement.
{"property": "capture of carriers at a defect's level", "host": "rutile GeO₂", "formula": "GeO2", "space_group": "P4_2/mnm", "defect": "Cu on a site of Ge", "symbol": "Cu_Ge", "level": "(+1/0)", "series": ["Capture at the levels of Cu_Ge in rutile GeO₂", "Capture at the (+1/0) level of Cu_Ge in rutile GeO₂, alone and with a neighbouring defect", "Capture at the (+1/0) level of defects on a site of Ge in rutile GeO₂", "Capture at the (+1/0) level of Cu on a cation's site, in several hosts"], "method": "Every value is calculated by DFT, and not measured, in our plane-wave PAW DFT code. Each is under its method's name: the screened hybrid HSE06; DD-r²SCAN, which is r²SCAN with a share of 1/ε∞ = 0.249 of unscreened exact exchange; the middle-range hybrid HISS; or plain r²SCAN, whose gap is too narrow. The cell has 144 sites, on r²SCAN's lattice, with one mean-value k-point and smooth cutoffs centred on 510 eV (HSE06 and HISS) and 540 eV (DD-r²SCAN and r²SCAN). Each charge's start came from a search of many sites, shapes and spins in r²SCAN and HSE06. HSE06 relaxed those starts. To find two states that a downhill path joins, one charge's structure is then given the other charge and relaxed. Each method relaxed both states at those spins, and followed each along the line through the minima, with closed shells kept unpolarised. Lower electronic states were searched for at both minima's structures, and not at the other points. The points take a looser SCF tolerance than the default, which moved a test's energy by under 0.2 meV. Where the carrier leaves its orbital on the defect, the difference of the two curves is extended as a straight line. Levels have Kumagai and Oba's correction (Phys. Rev. B 89, 195205), and count from that method's own band edges. The ions beyond the cell are added, as a second vibration that a point charge displaces, to the relaxation energies, Huang–Rhys factors, light, barriers and cross-sections. Cross-sections follow Alkauskas, Yan and Van de Walle (Phys. Rev. B 90, 075202), on each method's anharmonic curves. All take HSE06's electron–phonon coupling with the bands within 26 meV of the edge, uncorrected for the cell's charge, and a point charge's Sommerfeld factor at HSE06's harmonic mean mass. That analysis is by our own code. There is no spin–orbit coupling, dispersion term, vibrational entropy or narrowing of the gap by vibrations.", "lab_check": {"result": "This kind missed most of the marks that were set before it was compared with measurements. Only its levels passed. The figures are HSE06's, mostly for Si, Ge and GaN, and no gate oxide or silicon nitride was checked.", "levels": "Passed in HSE06 and DD-r²SCAN, and missed in the other two. 55 of 57 were found, and missed by 0.13 eV on average (10% of the gap), and by up to 0.67. DD-r²SCAN's missed by 0.13, HISS's by 0.18 and r²SCAN's by 0.28. Differences within a host missed by 0.14 eV, which is 90% of their mean size, though those over 0.2 eV had the right sign in 93% of pairs. The only three in oxides (Ga₂O₃ and ZnO) were all about 0.4 eV too shallow (34 to 71% of their depth). HSE06's gaps of GaN and AlN are 8% too narrow, and the other hybrids' 5 to 16% too wide. Oxides' gaps may be further off.", "relaxation_energies": "Missed. 20 were too large by 0.17 eV on average (53% of the measured mean), as an offset and not a factor, and the other hybrids' were larger still. In GaN about 0.07 eV of that comes from how the measured ones are defined. Changes within a host were good to 28%, and those over 0.1 eV had the right sign in 96% of pairs. Ten phonon energies were 37% too low, largely as they leave out the ions beyond the cell.", "light": "Missed. All 16 energies were too low, by 0.45 eV on average (17%; DD-r²SCAN's missed by 12% and HISS's by 11%) and by up to 1.3 in ZnO, though changes over 0.2 eV within a host all had the right sign. Ten widths in GaN were within 11% on average, but their order was unreliable.", "cross_sections": "Missed badly. 30 of 44 got a value. The 16 that release under three times their relaxation energy were off by a median factor of 10, and by up to 10⁵. The other 14 were off by a median factor of about 6,000, and by up to 10¹⁰ or more, nearly all too low, as were all 7 at attractive centres.", "barriers": "Missed. The cross-sections' own had a value for only 11, which missed by 0.02 eV on average, or as much as their size. Of the 16 classical barriers on the curves, 8 were under 0.1 eV, and the rest were 0.12 to 2.3 eV. So a high barrier or a small cross-section here doesn't show that the real capture is slow."}, "known_error": "A random sample, of 69 levels of 25 defects, was repeated in HSE06 in a cell about twice as large, at one k-point. In gaps over 2 eV the levels moved by 0.3% of the gap on average, the relaxation energies by 1.5% of their mean and the barriers by 5% of theirs. In narrower gaps those were 1.3%, 7% and 27%, the last mostly in a few cases. Cross-sections typically moved under twofold, but at worst by over 10⁵ (in Ge). By the later, fuller set of those repeats, about one in nine distances between the minima, and one in seven Huang–Rhys factors, moved by 10% or more. Searching 26 crossings in all coordinates changed their barriers by about 20% of their mean, and lowered 5 by over 0.1 eV. In a small cell, VASP's HSE06 repeated 172 sums of the two relaxation energies to 0.3% of their mean in the wider gaps, and to 0.5% in the narrower. In one more it ended in another electronic state, and was 55% higher. A barrier that rests on an extended curve is rough. Searching 47 defects again, with three times the random moves, found a state that was over 0.1 eV lower at 5 of their 154 stable charges (3%), all in oxides.", "definitions": "Q is the mass-weighted distance along the straight line from the higher charge's minimum (x = 0) to the lower's (x = 1). A charge's relaxation energy is its energy at the other's structure above its own minimum. Its phonon energy is from the cell's curvature along Q about that minimum, and its Huang–Rhys factor counts the phonons in its relaxation. A barrier on the curves is the least classical energy at which the two states meet, with the carrier at its band's edge. Tunnelling or a crossing off the line can make a real activation energy far lower, and a repulsive centre's field adds to it. Marcus's is (released − λ)²/4λ, for the mean relaxation energy λ, where the two are within twofold. A capture is inverted if it releases more than the final charge's relaxation energy. Light's energies are vertical ones, between the level and that band's edge. They're given where they lie in the gap and both charges keep the carrier on the defect, and don't show that it glows. A width is at half height, for a Gaussian. It takes one vibration along the line for all those in the cell, and so is narrower than they would give wherever soft and stiff ones both take part. A cross-section is for direct capture by many phonons alone, into one final structure, and is the coefficient over √(3kT/m), with the density-of-states mass. It leaves out capture through excited or hydrogen-like states, other vibrations, Auger capture and light, so a real one can be far larger. The carrier is taken to be in its band, though many oxides trap holes by themselves. A host's atom between the sites, with an empty site beside it, has sometimes just swung aside by about 1 Å, with its bonds whole. A small v is a vacancy.", "band_gap_eV": {"HSE06": 3.77, "DD-r²SCAN": 5.0, "HISS": 5.04, "r²SCAN": 2.5}, "level_above_valence_band_eV": {"HSE06": 0.06, "DD-r²SCAN": 0.73, "HISS": 0.68}, "distance_between_the_minima_u½Å": {"HSE06": 2.15, "DD-r²SCAN": 2.32, "HISS": 2.39}, "longest_move_of_an_atom_Å": {"HSE06": 0.18, "DD-r²SCAN": 0.19, "HISS": 0.2}, "part_of_each_relaxation_energy_from_ions_beyond_the_cell_eV": 0.32, "states": [{"charge": 1, "net_spin_μB": 4, "structure_in_HSE06": "One Cu lies on a 6-fold site of Ge, with 6 O at 1.90 to 1.98 Å.", "relaxation_is_a_rough_one_from_an_extended_curve_in": "HSE06 and DD-r²SCAN", "relaxation_energy_eV": {"HSE06": 0.97, "DD-r²SCAN": 1.19, "HISS": 1.29}, "phonon_energy_meV": {"HSE06": 36, "DD-r²SCAN": 37, "HISS": 38}, "Huang_Rhys_factor": {"HSE06": 22.0, "DD-r²SCAN": 27.0, "HISS": 29.0}}, {"charge": 0, "net_spin_μB": 3, "structure_in_HSE06": "One Cu lies on a 6-fold site of Ge, with 6 O at 1.90 to 1.98 Å.", "relaxation_energy_eV": {"HSE06": 1.11, "DD-r²SCAN": 1.25, "HISS": 1.27}, "phonon_energy_meV": {"HSE06": 41, "DD-r²SCAN": 41, "HISS": 41}, "Huang_Rhys_factor": {"HSE06": 23.0, "DD-r²SCAN": 26.0, "HISS": 27.0}}], "electron_capture": {"reaction": "Cu_Ge(+1) + e⁻ → Cu_Ge(0)", "centre": "attractive", "energy_released_eV": {"HSE06": 3.72, "DD-r²SCAN": 4.27, "HISS": 4.36}, "barrier_rests_on_an_extended_curve_in": "HSE06 and DD-r²SCAN", "barrier_on_the_curves_eV": {"DD-r²SCAN": "over 2.5", "HISS": "over 2.5"}, "Marcus's_barrier_eV": {"HSE06": 1.72, "DD-r²SCAN": 1.9, "HISS": 1.85}, "emitted_light_eV": {"HSE06": 2.6, "DD-r²SCAN": 3.02, "HISS": 3.09}, "its_width_at_0_K_eV": {"HSE06": 0.56, "DD-r²SCAN": 0.58, "HISS": 0.57}, "doubts_on_the_cross_section": "In HSE06 the capture releases over three times its relaxation energy, where one vibration gives far too little, and other routes usually take over. The coupling along the line is very weak, as it is where symmetry forbids it, so other vibrations, or a band just past the edge, may carry the capture. An attractive centre often captures much faster through its hydrogen-like states.", "direct_multiphonon_cross_section_at_300_K_cm²": {"HSE06": "under 1e-24", "DD-r²SCAN": "under 1e-24", "HISS": "under 1e-24"}, "in_HSE06": {"coupling_eV_per_u½Å": 0.0, "coupling_taken_at": "Cu_Ge(+1)", "Sommerfeld_factor_at_300_K": 6.5}}, "hole_capture": {"reaction": "Cu_Ge(0) + h⁺ → Cu_Ge(+1)", "centre": "neutral", "energy_released_eV": {"HSE06": 0.06, "DD-r²SCAN": 0.73, "HISS": 0.68}, "barrier_rests_on_an_extended_curve_in": "HSE06 and DD-r²SCAN", "barrier_on_the_curves_eV": {"DD-r²SCAN": 0.05, "HISS": 0.08}, "Marcus's_barrier_eV": {"HSE06": 0.23, "DD-r²SCAN": 0.05, "HISS": 0.07}, "absorbed_light_that_frees_the_carrier_eV": {"HSE06": 1.17, "DD-r²SCAN": 1.98, "HISS": 1.95}, "direct_multiphonon_cross_section_at_300_K_cm²": {"HSE06": 3.8e-18, "DD-r²SCAN": 5.6e-15, "HISS": 1.9e-15}, "its_range_among_the_hybrids_in_decades": 3.2, "in_HSE06": {"coupling_eV_per_u½Å": 0.057, "coupling_taken_at": "Cu_Ge(+1)", "Sommerfeld_factor_at_300_K": 1.0, "coefficient_at_300_K_cm³_per_s": 3.9e-11, "cross_section_cm²": {"150 K": 5.8e-20, "450 K": 2.7e-17}, "its_activation_energy_near_300_K_eV": 0.14}}, "agreement_between_methods": {"the_level_lies": {"in the gap's lower half": "HSE06, DD-r²SCAN and HISS"}, "the_lower_barrier_on_the_curves_is": {"the hole's": "HSE06, DD-r²SCAN and HISS"}, "the_electron's_capture_is": {"inverted": "HSE06, DD-r²SCAN and HISS"}, "the_hole's_capture_is": {"not inverted": "HSE06, DD-r²SCAN and HISS"}, "range_of_λ_among_the_hybrids_as_percent_of_its_mean": 20}, "atoms_in_HSE06": {"orbital_that_takes_the_carrier": "By Löwdin's projections at x = 0.5 and one k-point, which can make like atoms differ, it has 65% on O5 (mostly p), and 5% on the half of the atoms that is furthest from the defect.", "bonds_and_near_distances_that_change_most_Å_from_+1_to_0": ["Ge2–O5 2.038 → 1.865", "O5–Ge1 1.977 → 1.840", "Ge2–O8 1.821 → 1.943", "O7–Ge1 1.818 → 1.886", "O5–Cu1 1.979 → 1.933", "O2–Cu1 1.899 → 1.938"], "columns": "atom | place at x = 0, in Å from the defect's middle | move to x = 1, in Å | moments at x = 0 and 1, in μB | Bader charges likewise", "nearest_atoms": ["Cu1 | 0.00 0.00 0.00 | 0.03 -0.03 0.03 | 1.15 1.15 | 1.60 1.61", "O1 | -0.82 0.82 1.51 | 0.00 0.00 0.00 | 0.15 0.16 | -1.22 -1.23", "O2 | -0.82 0.82 -1.51 | 0.00 0.00 0.01 | 0.15 0.12 | -1.22 -1.25", "O3 | -1.29 -1.44 0.00 | -0.01 0.00 -0.01 | 0.15 0.12 | -1.23 -1.24", "O4 | 1.44 1.29 0.00 | 0.00 0.01 -0.01 | 0.15 0.12 | -1.23 -1.24", "O5 | 0.93 -0.93 1.48 | 0.00 0.00 0.01 | 0.89 0.14 | -0.72 -1.24", "O6 | 0.93 -0.93 -1.48 | 0.01 -0.01 0.00 | 0.89 0.87 | -0.72 -0.74", "Ge1 | -0.01 0.01 2.94 | 0.08 -0.08 -0.07 | 0.01 0.01 | 2.63 2.64", "Ge2 | 2.37 -2.37 1.44 | -0.12 0.12 0.01 | 0.01 0.01 | 2.63 2.63", "O7 | -0.82 0.82 4.36 | 0.03 -0.03 -0.04 | 0.00 0.00 | -1.32 -1.32", "O8 | 3.66 -3.66 1.43 | -0.04 0.04 0.00 | 0.00 0.00 | -1.32 -1.31"]}, "curves_in_HSE06": {"columns": "x | Q in u½Å | the cell's energy in eV above its own minimum, of Cu_Ge(+1) | of Cu_Ge(0). Brackets mark a point that the curve leaves out, as one charge's electrons are changing their state there or before it, and a dash one that wasn't obtained.", "points": ["-1.86 | -3.99 | 2.613 | –", "-1.38 | -2.95 | 1.406 | –", "-0.91 | -1.95 | 0.605 | –", "-0.46 | -0.98 | 0.150 | (1.056)", "0.00 | 0.00 | 0.000 | 0.790", "0.25 | 0.54 | 0.043 | 0.459", "0.50 | 1.07 | 0.161 | 0.211", "0.75 | 1.61 | (0.270) | 0.055", "1.00 | 2.15 | (0.263) | 0.000", "1.40 | 3.01 | (0.419) | 0.157", "1.78 | 3.81 | (0.869) | 0.624", "2.14 | 4.59 | (1.651) | 1.427", "2.50 | 5.35 | (2.834) | 2.633"]}, "host_crystal": {"primitive_cell_Å": ["0.0000 0.0000 2.8701", "4.4116 0.0000 0.0000", "0.0000 4.4116 0.0000"], "supercell_matrix": [[3, 0, 2], [-3, 2, 0], [-3, 0, 2]], "nearest_image_Å": 12.3, "means_over_directions_in_r²SCAN": {"optical_permittivity": 4.02, "static_permittivity": 13.1, "mean_longitudinal_optical_phonon_meV": 91}, "masses_of_one_band_and_valley_in_HSE06": {"electron": {"density_of_states": 0.27, "harmonic_mean": 0.27}, "hole": {"density_of_states": 1.3, "harmonic_mean": 1.3}}}, "notes_on_the_results": {"notes_with_values_in_HSE06_unless_they_name_another_method": ["In r²SCAN a carrier spread over the cell on relaxing, so there are no values."]}, "run_times": ["HSE06 relaxation and search for lower electronic states in our DFT code, 3 runs (144 atoms): 27 to 34 s each on one H100.", "HSE06 in our DFT code: both charges' relaxations, the points of both curves, and the searches for lower electronic states (144 atoms): 207 s on one H100.", "HSE06 relaxation of the perfect supercell, and band edges in the primitive cell, in our DFT code (144 atoms): 15 s on one H100.", "HSE06 electron–phonon couplings with the band edges in our DFT code (144 atoms): 74 s on one H100.", "DD-r²SCAN in our DFT code: both charges' relaxations, the points of both curves, and the searches for lower electronic states (144 atoms): 259 s on one H100.", "DD-r²SCAN relaxation of the perfect supercell, and band edges in the primitive cell, in our DFT code (144 atoms): 16 s on one H100.", "HISS in our DFT code: both charges' relaxations, the points of both curves, and the searches for lower electronic states (144 atoms): 301 s on one H100.", "HISS relaxation of the perfect supercell, and band edges in the primitive cell, in our DFT code (144 atoms): 26 s on one H100.", "r²SCAN in our DFT code: both charges' relaxations, the points of both curves, and the searches for lower electronic states (144 atoms): 691 s on 32 vCPUs (AMD EPYC 9755).", "r²SCAN relaxation of the perfect supercell, and band edges in the primitive cell, in our DFT code (144 atoms): 33 s on 32 vCPUs (Intel Xeon)."]}